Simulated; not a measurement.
{"formula": "Fe3Ni2Rh2", "space_group": "C2/m", "property": "Bader charges", "method": {"name": "r²SCAN, with Bader's analysis of the density", "program": "our DFT code", "known_error": "In our tests on over 100 crystals, our DFT code's and VASP's mean charges of an element differed by 0.01 e in the median, and by about 0.3 e at most, in perchlorates, where our DFT code's match a calculation with all the electrons."}, "notes": ["Sites are numbered by element in the order of the structure's list, and are given only where an element's atoms differ by 0.05 e or more.", "A Bader charge is not an oxidation state: in a salt it's usually smaller, and in an alloy it also counts how the atoms share the space.", "Our own script averages the atoms' charges, and gives any maximum of the density on a bond between two like atoms of a non-metal or metalloid to those atoms.", "Electrons between the atoms, as in an electride, count as an atom's unless the density has a maximum there.", "The remaining notes are on the crystal's structure and ground state.", "r²SCAN puts the magnetic metals Cr, Fe and Co too low in energy beside many of their compounds, so one that has been made can seem unstable, most of all where that element is among its competing phases.", "r²SCAN can give a metal moments that are too large, or that the real one lacks, and can choose the wrong order."], "caution": "The crystal's structure or ground state is in some doubt; see the notes after the results.", "values": {"mean_charges_e": {"Fe": 0.42, "Ni": -0.03, "Rh": -0.61}, "charges_of_unlike_sites_e": {"Fe1": 0.37, "Fe2": 0.45}, "mean_basin_volumes_Å3": {"Fe": 10.9, "Ni": 11.2, "Rh": 15.8}}, "structure": {"cell": {"a": 8.105, "b": 3.659, "c": 5.94, "beta": 100.57}, "sites": [["Fe", "2a", 0, 0, 0], ["Fe", "4i", 0.2934, 0, 0.8458], ["Ni", "4i", 0.1386, 0, 0.4307], ["Rh", "4i", 0.4172, 0, 0.284]], "relaxed_in": "r²SCAN", "starting_structure": "a calculated one from the Alexandria database"}, "ground_state": {"method": "r²SCAN", "program": "our DFT code", "energy_above_hull_meV_per_atom": 124, "magnetic_order": "ferromagnetic"}, "notes_on_the_results": {"notes": ["The remaining notes are on the crystal's structure and ground state.", "The ground state leaves out spin–orbit coupling, which is strong on Rh, and can change or remove the moments, and with them the order and any gap."]}, "run_times": {"this_property": ["Our DFT code, r²SCAN single point with Bader charges (7 atoms, 1,176 k-points, spin-polarised): 1.8 min on 16 vCPUs (Intel Xeon)."]}}